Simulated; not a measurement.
{"formula": "Rb2CrCl4", "space_group": "Cmce", "property": "magnetic ground state among collinear orders", "method": {"name": "r²SCAN+U+rVV10 (U = 1 eV on Cr)", "program": "dft", "known_error": "On oxides and halides with a U in our tests, it told rightly whether a magnet has a net moment or is an antiferromagnet in 158 of 184, missed measured ordered moments by 0.3 μB on average, and gave an order to 10 of 11 that really have none. Its competing phases and elements may have used any of our builds. Put on one zero, their energies agreed within 0.13 meV per atom in nine of ten, but about one magnetic run in fifty ended in another state."}, "notes": ["The moments are spins alone, and a site's is that within a sphere whose radius is about 0.4 of its atom's shortest bond.", "In our tests on five chlorides and bromides, the gap in r²SCAN with a U was up to 1.5 eV too narrow."], "caution": "Some of these results are doubtful; see the notes after them.", "structure": {"cell": {"a": 15.747, "b": 7.135, "c": 7.135}, "sites": [["Rb", "8d", 0.3603, 0, 0], ["Cr", "4a", 0, 0, 0], ["Cl", "8d", 0.1551, 0, 0], ["Cl", "8f", 0, 0.2365, 0.2365]], "relaxed_in": "r²SCAN+U+rVV10 (U = 1 eV on Cr)", "starting_structure": "a calculated one from the Alexandria database"}, "values": {"magnetic_order": "ferromagnetic", "kind_of_order_is_decided_in_this_method": false, "net_moment_μB_per_formula_unit": 4.0, "magnetisation_T": 0.23, "site_moments_μB": {"Cr": 3.46}, "list_of_orders": [{"order": "parallel spins", "energy_meV_per_magnetic_atom": 0}, {"order": "spins opposed in none of the Cr–Cr pairs at 5.05 Å and all at 8.64 Å", "energy_meV_per_magnetic_atom": 0.1}, {"order": "spins opposed in 1/4 of the Cr–Cr pairs at 5.05 Å and 1/4 at 8.64 Å", "energy_meV_per_magnetic_atom": 16.9}, {"order": "spins opposed in half of the Cr–Cr pairs at 5.05 Å and half at 8.64 Å", "energy_meV_per_magnetic_atom": 41}, {"order": "spins opposed in all of the Cr–Cr pairs at 5.05 Å and all at 8.64 Å", "energy_meV_per_magnetic_atom": 88}]}, "measured": ["Measured on Rb2CrCl4 (K2NiF4 type, I4/mmm): ordered moment 3.8 μB (for Cr, 4.3 K, neutron scattering).", "Measured on Rb2CrCl4 (phase not stated): saturation magnetisation 0.227 T."], "ground_state": {"method": "r²SCAN+U+rVV10", "program": "dft", "energy_above_hull_meV_per_atom": 0}, "notes_on_the_results": {"notes": ["By their coarse meshes of k-points, the list's energies can be several meV off.", "The magnetic order is undecided, since the lowest states are too close to rank with confidence. One of them has opposed spins and no net moment, and the values are for another. The pairs that Cl bridges at over 140° are Cr–Cl–Cr at 5.05 Å (180°).", "This is the lowest state found from nine collinear starts. The list's distances and energies, per Cr, are from rougher runs with fewer k-points, on the structure relaxed from parallel spins. With the full k-points, and relaxed only where that promised a gain, the best other state lies 0.1 meV per Cr higher. In the rougher runs, an opposed order at +0.1 meV per Cr has a gap in r²SCAN+U+rVV10 that is 0.06 eV wider than parallel spins'. The list leaves out further states, from +41 up.", "The electrons with a U may settle in several states, and this is the lowest that a search found in this cell."]}}